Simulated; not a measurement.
{"formula": "Hf3ZrO8", "space_group": "P1", "property": "band gap's change with temperature", "method": {"name": "the non-adiabatic theory of Allen, Heine and Cardona, with r²SCAN's electrons and harmonic phonons from displaced atoms in a supercell, and a learned potential's thermal expansion", "program": "VASP 6.6.1, with our DFT code for the Born charges, the electronic permittivity and the expansion's effect on the gap; UPET 0.3.1 for the learned potentials; phonopy 4.13.0 to test the phonons; and our own scripts for the force constants, the longest polar waves, Fröhlich's estimate and the expansion", "known_error": "In our tests on tetrahedral group IV, III–V and II–VI semiconductors, 12 slopes near 300 K were typically 12% off measurement, mostly too gentle, and 15 zero-point shifts 40% off (most against the values in Miglio et al., arXiv:2011.12765), mostly too large in size, but other crystals may err far more: in LiH the method missed nearly all of the gap's measured fall from 0 to 300 K."}, "notes": ["Each shift, and each change of the cell, is from the static crystal, whose atoms are at rest. A band edge's shift is positive upward in energy. The edges' wave vectors are the ground state's, and a real or warm crystal may order its valleys otherwise. Excitons, spin–orbit coupling and the phonons' anharmonicity are left out.", "The thermal expansion is by the quasi-harmonic approximation to first order, in the learned potential PET-OMAD, on a structure that the potential relaxed and DFT didn't. Its strains are put on the cell that is given, and DFT gives their effect on the gap.", "Such potentials' expansions are typically 10 to 20% off measurement, and sometimes far more, and they often err on which axis expands more.", "The phonons were calculated in one supercell, of 48 atoms and with one wave vector for its electrons, and interpolated to a mesh of 16×16×14, with a correction for longer polar waves.", "A broadening of the levels by 20 meV leaves the polar phonons' part of the slope unsure by about 20%, and usually too steep.", "The interpolation has the atoms' dipoles but not their quadrupoles, which overstates the piezoelectric coupling to sound, and can steepen the gap's fall by a few hundredths of a meV/K.", "With Hf, spin–orbit coupling can change an edge and its shift.", "Fröhlich's binding, αħω, is what the field of the polar phonons alone would give a carrier at its band edge, and is only for comparison. Its mass is the square of the mean of √m over directions and over the edge's bands, a polar phonon's energy from the edge.", "A band edge's k is in the reciprocal vectors of the cell that is given.", "The gap at 300 K is the ground state's gap without spin–orbit coupling plus the shift, so it has that gap's error.", "The remaining notes are on the crystal's structure and ground state.", "The gap in r²SCAN is typically 20 to 30% too narrow, by our tests."], "values": {"slope_at_300_K_meV_per_K": -0.7, "zero_point_shift_meV": -526, "shift_at_300_K_meV": -634, "change_from_0_to_300_K_meV": -108, "band_gap_at_300_K_in_r²SCAN_eV": 4.02, "by_vibrations_at_a_fixed_lattice": {"slope_at_300_K_meV_per_K": -0.66, "zero_point_shift_meV": -510, "shift_at_300_K_meV": -611}, "by_thermal_expansion": {"slope_at_300_K_meV_per_K": -0.04, "zero_point_shift_meV": -16, "shift_at_300_K_meV": -23}, "valence_edge_at_a_fixed_lattice": {"at": "Γ", "slope_at_300_K_meV_per_K": 0.38, "zero_point_shift_meV": 258, "shift_at_300_K_meV": 317}, "conduction_edge_at_a_fixed_lattice": {"at": "a point near k = (0.49, −0.36, 0.26)", "slope_at_300_K_meV_per_K": -0.28, "zero_point_shift_meV": -253, "shift_at_300_K_meV": -293}, "frohlich_coupling": {"hole": 3.3, "electron": 3.3}, "frohlich_binding_meV": {"hole": 256, "electron": 257}, "frohlich_mass_m_e": {"hole": 2.3, "electron": 2.3}, "mean_electronic_permittivity": 4.8, "mean_static_permittivity": 21.9, "mean_polar_phonon_meV": 77, "mean_phonon_meV": 46, "rms_displacement_along_one_axis_pm": {"O": {"0 K": 5.2, "300 K": 6.9}, "Zr": {"0 K": 3.1, "300 K": 5.6}, "Hf": {"0 K": 2.7, "300 K": 5.4}}, "volume_change_in_a_learned_potential_percent": {"0 K": 0.62, "300 K": 0.93}, "axes_change_at_300_K_in_a_learned_potential_percent": {"a": 0.24, "b": 0.27, "c": 0.42}}, "structure": {"cell": {"a": 5.041, "b": 5.069, "c": 5.256, "alpha": 90.09, "beta": 90.01, "gamma": 90.15}, "sites": [["Hf", "1a", 0, 0, 0], ["Hf", "1a", 0, 0.5007, 0.4353], ["Hf", "1a", 0.5346, 0.5004, 0.9356], ["Zr", "1a", 0.5329, 0.0008, 0.4989], ["O", "1a", 0.1954, 0.1417, 0.3358], ["O", "1a", 0.2008, 0.6429, 0.1035], ["O", "1a", 0.3369, 0.1406, 0.8374], ["O", "1a", 0.3373, 0.6371, 0.6027], ["O", "1a", 0.7301, 0.2514, 0.1981], ["O", "1a", 0.7312, 0.7498, 0.2353], ["O", "1a", 0.8069, 0.2504, 0.7001], ["O", "1a", 0.8076, 0.7491, 0.7367]], "relaxed_in": "r²SCAN", "starting_structure": "an ordered model of a disordered alloy, made by putting other elements into a structure from the Materials Project or the Crystallography Open Database and relaxing it with the learned potential PET-OMat"}, "ground_state": {"method": "r²SCAN", "program": "our DFT code", "energy_above_hull_meV_per_atom": 20, "band_gap_eV": 4.65, "band_gap_with_spin_orbit_eV": 4.62, "magnetic_order": "none"}, "notes_on_the_results": {"notes": ["A second learned potential, PET-MAD, gives its own expansion, likewise of a structure that it relaxed, which moves the gap by −15 meV at 0 K and −23 meV at 300 K, with a slope of −0.042 meV/K.", "Halving that mesh moves the shifts at 0 and 300 K by 3 and 6 meV, and the slope by 0.04 meV/K.", "In VASP's runs for the vibrations, the gap between the wave vectors of the ground state's edges is 4.62 eV before any shift."]}, "run_times": {"this_property": ["Our DFT code, r²SCAN single point (12 atoms, 90 k-points): 11 s on 4 vCPUs (AMD EPYC).", "Our DFT code, r²SCAN single point, 7 runs (12 atoms, 288 k-points): 13 to 16 s each on 16 vCPUs (AMD EPYC), summing to 1.7 min.", "Our DFT code, r²SCAN DFPT permittivity and Born charges with their ground state (12 atoms, 90 k-points, 90-point k-mesh for the density and further k-points of its own for the field's response): 11 s on 16 vCPUs (AMD EPYC).", "The learned potential PET-OMAD, relaxation, and quasi-harmonic phonons in supercells (12-atom unit cell): 3.6 min on 4 vCPUs (Intel Xeon).", "Our DFT code, r²SCAN single point with band energies, 10 runs (12 atoms): from 15 s (90 k-points, bands at 1 k-point) to 37 s (90 k-points, bands at 71 k-points) on 4 vCPUs, summing to 3.4 min.", "The learned potential PET-MAD, relaxation, and quasi-harmonic phonons in supercells (12-atom unit cell): 3.8 min on 4 vCPUs (Intel Xeon)."]}}